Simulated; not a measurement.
{"formula": "ZrTa3Ru4", "space_group": "Pmmm", "property": "magnetic ground state among collinear orders", "method": {"name": "r²SCAN", "program": "dft", "known_error": "On metals with no moment on V to Ni or in an f shell in our tests, it told rightly whether a magnet has a net moment or is an antiferromagnet in 4 of 7, gave moments to 7 of 18 that have no magnetic order, and made weak magnets' moments several times too large. Its competing phases and elements may have used any of our builds. Put on one zero, their energies agreed within 0.13 meV per atom in nine of ten, but about one magnetic run in fifty ended in another state."}, "notes": ["The moments are spins alone, and a site's is that within a sphere whose radius is about 0.4 of its atom's shortest bond.", "A label such as Ta2 counts that element's sites, in the structure's order.", "The values with spin–orbit coupling rest on a further run, with no atom moved and the spins started along c. All the others leave it out.", "The polarisation is averaged over about 0.1 eV.", "The magnetic orders were compared without spin–orbit coupling, which is strong on Ru, and can change which is lowest."], "caution": "Some of these results are doubtful; see the notes after them.", "structure": {"cell": {"a": 3.115, "b": 4.541, "c": 9.13}, "sites": [["Zr", "1a", 0, 0, 0], ["Ta", "1c", 0, 0, 0.5], ["Ta", "2r", 0, 0.5, 0.2485], ["Ru", "1f", 0.5, 0.5, 0], ["Ru", "1h", 0.5, 0.5, 0.5], ["Ru", "2s", 0.5, 0, 0.2657]], "relaxed_in": "r²SCAN", "starting_structure": "a calculated one from the Alexandria database"}, "values": {"magnetic_order": "ferromagnetic", "kind_of_order_is_decided_in_this_method": false, "net_moment_μB_per_formula_unit": 1.37, "magnetisation_T": 0.12, "site_moments_μB": {"Ta2": 0.05, "Ru1": 0.41, "Ru2": 0.25, "Ru3": 0.34}, "spin_polarisation_at_fermi_level_percent": 31, "with_spin_orbit": {"sizes_of_spin_moments_μB": {"Ru": {"from": 0.22, "to": 0.38}}, "net_spin_moment_μB_per_formula_unit": 1.22}, "without_it_on_the_same_k_points": {"sizes_of_spin_moments_μB": {"Ru": {"from": 0.23, "to": 0.39}}, "net_spin_moment_μB_per_formula_unit": 1.25}, "list_of_orders": [{"order": "parallel spins", "energy_meV_per_magnetic_atom": 0}, {"order": "spins opposed in all of the Ru1–Ru1 pairs at 3.12 Å", "energy_meV_per_magnetic_atom": 3.4}, {"order": "no moments", "energy_meV_per_magnetic_atom": 5.3}]}, "ground_state": {"method": "r²SCAN", "program": "dft", "energy_above_hull_meV_per_atom": 76}, "notes_on_the_results": {"notes": ["By their coarse meshes of k-points, the list's energies can be several meV off.", "The magnetic order is undecided, since the lowest states are too close to rank with confidence. One of them has opposed spins and no net moment, and the values are for another. DFT often gives a metal weak moments that the real one lacks, so this one's may not be real.", "This is the lowest state found from 28 collinear starts. The list's distances and energies, per Ru, are from rougher runs with fewer k-points, on the structure relaxed from parallel spins. With the two compared states relaxed and with the full k-points, the best other state lies 1.7 meV per Ru higher."]}}